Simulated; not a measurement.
{"formula": "Cr2Ta2O11", "space_group": "R-3m", "property": "band gap under pressure", "method": {"name": "r²SCAN+rVV10, from cells of slightly less and more volume with the shape and atoms relaxed, at 0 K", "program": "dft", "known_error": "In our tests of r²SCAN on nine mostly stiff crystals without moments, the gap's dE/d ln V was on average 1.0 eV from the measured one and its dE/dP 7 meV per GPa, though a soft crystal's error per GPa can be many times that."}, "notes": ["Its molecules, chains or layers are only weakly bound to one another, so the modulus, and any slope per GPa, is rough.", "The slopes leave out spin–orbit coupling, which can change them.", "The remaining notes are on the crystal's structure and ground state.", "The gap in r²SCAN+rVV10 is typically 20 to 30% too narrow, by our tests."], "caution": "Some of these results are doubtful; see the notes after them.", "values": {"gap_slope_with_pressure_meV_per_GPa": null, "gap_slope_with_log_volume_eV": null, "least_direct_gap_slope_with_log_volume_eV": 0.31, "hydrostatic_bulk_modulus_GPa": 24.8}, "structure": {"cell": {"a": 5.527, "c": 23.794}, "sites": [["Cr", "6c", 0, 0, 0.3815], ["Ta", "6c", 0, 0, 0.1236], ["O", "6c", 0, 0, 0.3157], ["O", "9d", 0.5, 0, 0.5], ["O", "18h", 0.1645, 0.8355, 0.5957]], "relaxed_in": "r²SCAN+rVV10", "starting_structure": "a calculated one from the Open Quantum Materials Database"}, "ground_state": {"method": "r²SCAN+rVV10", "program": "dft", "energy_above_hull_meV_per_atom": 0, "band_gap_eV": 2.21, "band_gap_with_spin_orbit_eV": 2.14, "magnetic_order": "none"}, "notes_on_the_results": {"notes": ["With 2% less and more volume (steps of 0.02 in ln V), and the shape and atoms relaxed, the pressure changes by +0.52 and −0.47 GPa, which is a bulk modulus of 24.8 GPa. Each 1% of volume changes a by −0.01% and c by 1.02%.", "The r²SCAN+rVV10 gap changes by −8 meV when squeezed and by −6 meV when stretched. Those make no single slope, as the bottom of the conduction bands moves to another k-point when stretched. The squeezed side alone gives a dE/d ln V of 0.41 eV and the stretched side −0.30, and neither counts as a result.", "The least direct gap changes by −8 meV when squeezed and by +4 meV when stretched, so its dE/d ln V is 0.31 eV and its dE/dP is −12.6 meV per GPa. The two sides differ, so that slope is rough.", "A slope of under 1 eV in the volume is within the method's error, so even its sign is unsure."]}, "run_times": {"this_property": ["r²SCAN+rVV10 relaxation in a fixed cell, 5 runs (15 atoms, 196 k-points): from 6 s (1 step) to 17 s (6 steps) on 16 vCPUs (AMD EPYC), summing to 52 s.", "r²SCAN+rVV10 single point with band energies, 3 runs (15 atoms, 49 k-points, bands at 26 k-points): 10 to 16 s each on 4 vCPUs (AMD EPYC), summing to 37 s.", "Together these used 16 vCPU-minutes."]}}